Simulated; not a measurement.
{"reaction": "[BCl2(SH)]2 → 2 BCl2(SH)", "what": "Splitting the dimer of dichloro(sulfanyl)borane, in the gas", "ligands": {"SH": "sulfanyl"}, "about": "Each species is calculated as one uncharged molecule in vacuum, in its lowest form found, whatever its form in a real solid, liquid or vapour. Molecules are chosen to fill series, and some have never been made.", "series": ["Splitting the dimer of MCl2(SH), in the gas", "Splitting the dimer of B(SH)Z2, in the gas", "Splitting the dimer of BCl2Z, in the gas"], "method": {"program": "The DFT code, in Gaussian basis sets, with all electrons and scalar relativity (X2C).", "structures": "Shapes, conformers and spins were searched with the learned potential OrbMol-v2. The lowest few of each spin were then relaxed in PBE0-D3(BJ), which also gave the harmonic vibrations. That used x2c-TZVPPall on C and H, and the energies' basis on other atoms.", "energies": "Single points on those structures, each with a search for lower electronic states, in x2c-TZVPPall (quadruple zeta from K on) with added diffuse functions, and with no counterpoise correction. Open shells are unrestricted, and so is a singlet where that lowers it. Each species has the spin that is lowest in ωB97M-V, which is the main method. ωB97M(2) is a double hybrid.", "CCSD(T)": "On restricted Hartree–Fock orbitals, in x2c-TZVPPall, plus MP2's change on going to x2c-QZVPPall with added diffuse functions. Hf to Hg instead have cc-pwCVTZ-PP and cc-pwCVQZ-PP, with core potentials. The valence is correlated, with any shells just under it, and the rest is frozen. It isn't extrapolated to a complete basis.", "thermal_terms": "An ideal gas at 1 bar, of rigid rotors with PBE0-D3(BJ)'s unscaled harmonic vibrations. The entropy of modes under about 100 cm⁻¹ is damped by Grimme's formula. Only one conformer counts, so entropies and free energies of floppy molecules are rough. All the methods share these terms, and the spin–orbit shift.", "charges_and_bond_orders": "Intrinsic charges and spin populations come from the DFT code's own form of intrinsic atomic orbitals, and bond orders are Wiberg–Mayer indices in similar orbitals.", "spin_orbit_coupling": "Only degenerate radicals' first-order lowering is counted, from their PBE0 orbitals, or for a free atom from the DFT code's built-in PBE atom."}, "check_against_measurements": "This reaction counts as unchecked, as the check had too few cases like it. On 20 measured enthalpies of splitting dimers (halides of Li, Na, K, Al, Ga, In, Sn and Fe, and Al2Me6), ωB97M-V is off by a mean of 5 kJ/mol (3.1%), and passes the marks that were set beforehand.", "check_of_the_search": "Of 139 random reactions that were searched again, with 2.5 times the effort and other random starts, 0 of 263 species and 2 of 32 saddles came out over 4 kJ/mol lower. The largest fall in a barrier was 41 kJ/mol (13%). The reaction enthalpies moved by a mean of 0.1 kJ/mol (0.04%). That leaves out 1 whose repeat hadn't ended.", "products_less_reactants": {"enthalpy_at_298_K_kJ_per_mol": {"ωB97M-V": -1.0, "PBE0-D3(BJ)": 14.8, "r²SCAN-D4": -3.2, "ωB97M(2)": -2.9, "CCSD(T)": -2.6}, "agreement": "The 5 values leave its sign open, as at least one is within 4 kJ/mol of zero. They span 18 kJ/mol.", "its_parts_kJ_per_mol": {"ωB97M-V electronic energy": 3.5, "spin–orbit shift": 0.0, "PBE0-D3(BJ) zero-point energy": -5.1, "heating to 298 K": 0.6}, "PBE0-D3(BJ)_entropy_at_298_K_J_per_mol_K": 203, "ωB97M-V_Gibbs_energy_at_1_bar_kJ_per_mol": {"298 K": -61, "500 K": -103, "700 K": -144}, "D3(BJ)_dispersion's_part_of_PBE0's_value_kJ_per_mol": 23.9}, "ceilings_on_the_rate": {"method": "A rough ceiling, as no path was searched: the equilibrium constant, times the rate at which the two products would rejoin if every collision of hard spheres 5 Å across did so, and at most kT/h. A barrier to rejoining, a change of spin or the need to line up makes the real rate lower, perhaps by powers of ten. It's the forward rate alone, in the high-pressure limit, so a small molecule at a reactor's pressure can be far slower, and a surface far faster. The rates aren't checked against measurements, and an error of 10 kJ/mol changes one 8-fold at 300 °C. The methods share their entropies, whose error can be tenfold too, and isn't in the spread.", "200 °C": "In every method it's at the cap that kT/h sets, 10^13.0 per s, so the energies don't limit it.", "300 °C": "In every method it's at the cap that kT/h sets, 10^13.1 per s, so the energies don't limit it.", "400 °C": "In every method it's at the cap that kT/h sets, 10^13.1 per s, so the energies don't limit it."}, "species": [{"species": "[BCl2(SH)]2", "name": "dichloro(sulfanyl)borane dimer", "formula": "H2B2Cl4S2", "spin": "singlet", "starts_relaxed": {"by the learned potential": 64, "by DFT, until clearly higher": 6}, "in_PBE0-D3(BJ)": {"bonds_to_the_centre": [{"ligand": "Cl", "count": 4, "distances_Å": {"B–Cl": 1.791}, "bond_order": 1.05, "relaxed_force_constant_N_per_m": 281, "ligand's_intrinsic_charge_e": -0.13}, {"ligand": "SH", "count": 2, "binds": "bridging", "distances_Å": {"B–S": [1.99, 1.99]}, "sum_of_those_bonds'_orders": 1.61, "ligand's_intrinsic_charge_e": 0.31}], "angles_degrees": {"Cl–B–Cl": [117], "Cl–B–S": [109, 112], "S–B–S": [96]}, "distance_between_the_centres_Å": 2.637, "bond_order_between_the_centres": 0.03, "centre's_charge_e": {"intrinsic": -0.04, "Bader": 1.82}, "dipole_moment_D": 2.21, "highest_filled_level_eV": -8.62, "orbital_gap_eV": 7.32, "zero_point_energy_kJ_per_mol": 92.1, "entropy_at_298_K_J_per_mol_K": 418, "strongest_harmonic_infrared_bands_[cm⁻¹,km/mol]": [[651, 81], [668, 30], [700, 580], [719, 24], [921, 240]], "atoms_Å": "B 0.000 0.000 0.000; Cl -1.662 -0.164 0.646; Cl 1.060 -1.446 0.076; S -0.107 0.759 -1.837; H 1.156 0.454 -2.183; B 0.347 2.454 -0.898; Cl -1.157 3.395 -0.656; Cl 1.734 3.302 -1.661; S 0.847 1.599 0.828; H 2.104 1.288 0.465"}}, {"species": "BCl2(SH)", "name": "dichloro(sulfanyl)borane", "formula": "HBCl2S", "spin": "singlet", "starts_relaxed": {"by the learned potential": 24, "by DFT, until clearly higher": 3}, "in_PBE0-D3(BJ)": {"bonds_to_the_centre": [{"ligand": "Cl", "count": 2, "distances_Å": {"B–Cl": 1.747}, "bond_order": 1.18, "relaxed_force_constant_N_per_m": 346, "ligand's_intrinsic_charge_e": -0.07}, {"ligand": "SH", "count": 1, "distances_Å": {"B–S": 1.787}, "bond_order": 1.32, "relaxed_force_constant_N_per_m": 344, "ligand's_intrinsic_charge_e": 0.09}], "angles_degrees": {"Cl–B–Cl": [120], "Cl–B–S": [118, 123]}, "centre's_charge_e": {"intrinsic": 0.04, "Bader": 1.95}, "dipole_moment_D": 1.18, "highest_filled_level_eV": -8.37, "orbital_gap_eV": 6.94, "zero_point_energy_kJ_per_mol": 43.5, "entropy_at_298_K_J_per_mol_K": 311, "strongest_harmonic_infrared_bands_[cm⁻¹,km/mol]": [[397, 14], [792, 88], [977, 263], [1014, 216], [2711, 2]], "atoms_Å": "B 0.000 0.000 0.000; Cl -0.595 1.006 -1.298; Cl 1.594 -0.705 -0.114; S -0.956 -0.352 1.468; H -2.035 0.364 1.114"}}], "notes_on_the_results": {"remarks": ["The dimer is bridged by 2 SH."]}, "run_times": ["search over shapes, conformers and spins, with the learned potential OrbMol-v2, 2 runs (5 to 10 atoms): 34 to 131 s each on 4 vCPUs (AMD EPYC).", "PBE0-D3(BJ) relaxations and vibrations, in the DFT code (10 atoms): 431 s on 8 vCPUs (AMD EPYC).", "single points in four functionals, with PBE0's charges and bond orders, in the DFT code (10 atoms): 75 s on 8 vCPUs (AMD EPYC).", "PBE0-D3(BJ) relaxations and vibrations, in the DFT code (5 atoms): 121 s on 4 vCPUs (Intel Xeon).", "single points in four functionals, with PBE0's charges and bond orders, in the DFT code (5 atoms): 31 s on 4 vCPUs (AMD EPYC).", "CCSD(T) in a triple-zeta basis, and MP2 in a quadruple-zeta one, in the DFT code (10 atoms): 94 s on 16 vCPUs (AMD EPYC).", "CCSD(T) in a triple-zeta basis, and MP2 in a quadruple-zeta one, in the DFT code (5 atoms): 15 s on 8 vCPUs (AMD EPYC)."]}